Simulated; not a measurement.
{"formula": "Ba5(BO3)3F", "space_group": "Pnma", "property": "relaxed structure and ground state", "method": {"name": "RPBE", "program": "dft", "in_general": "The crystal is relaxed with density functional theory in a plane-wave PAW code, using RPBE, a GGA functional, with spin. DFT starts from a learned potential's guess (PET-MAD or PET-OMat) where that lies near the starting structure, and from the starting structure too where the guess goes far. A few collinear magnetic orders are tried wherever a moment survives, and the relaxation keeps the starting symmetry unless such an order lowers it. All this is at 0 K, for perfectly ordered crystals, without zero-point energy, spin–orbit coupling, a Hubbard U or long-range dispersion forces."}, "values": {"volume_Å3_per_atom": 17.52, "density_g_per_cm3": 4.64, "formation_energy_eV_per_atom": -2.767, "band_gap_eV": 4.05, "least_direct_gap_eV": 4.05, "magnetic_order": "none"}, "structure": {"cell": {"a": 7.869, "b": 15.326, "c": 10.458}, "sites": [["Ba", "4c", 0.2142, 0.25, 0.0203], ["Ba", "8d", 0.021, 0.6111, 0.257], ["Ba", "8d", 0.2626, 0.1178, 0.3763], ["B", "4c", 0.2279, 0.25, 0.6145], ["B", "8d", 0.2, 0.0411, 0.0628], ["O", "4c", 0.077, 0.25, 0.5448], ["O", "4c", 0.2245, 0.25, 0.7492], ["O", "4c", 0.3852, 0.25, 0.5522], ["O", "8d", 0.102, 0.0918, 0.1464], ["O", "8d", 0.2305, 0.0379, 0.6064], ["O", "8d", 0.2271, 0.0681, 0.9359], ["F", "4c", 0.3729, 0.25, 0.2378]], "relaxed_in": "RPBE", "starting_structure": "a measured one from the Crystallography Open Database", "before_relaxation": {"space_group": "Pnma", "cell": {"a": 7.608, "b": 14.83, "c": 10.287}, "sites": [["Ba", "4c", 0.2123, 0.25, 0.0207], ["Ba", "8d", 0.0262, 0.6101, 0.2517], ["Ba", "8d", 0.2441, 0.1195, 0.3737], ["B", "4c", 0.2194, 0.25, 0.6147], ["B", "8d", 0.1996, 0.0407, 0.0597], ["O", "4c", 0.0654, 0.25, 0.5461], ["O", "4c", 0.2187, 0.25, 0.7494], ["O", "4c", 0.3794, 0.25, 0.5507], ["O", "8d", 0.0919, 0.0884, 0.1428], ["O", "8d", 0.2193, 0.0373, 0.6052], ["O", "8d", 0.2265, 0.0685, 0.9336], ["F", "4c", 0.3984, 0.25, 0.2351]]}}, "measured": ["Measured at an unlisted temperature: a = 7.608 Å, b = 14.830 Å and c = 10.287 Å (Rashchenko et al., Journal of Applied Crystallography, 2013; COD 2300387). The relaxed volume is 8.7% larger. In the measured cell, the relaxed fractional coordinates put every atom within 0.20 Å of its measured place."], "notes_on_the_results": {"notes": ["Relaxed Ba₅(BO₃)₃F: space group Pnma, 72 atoms in the primitive cell, 17.52 Å³ per atom, 4.64 g/cm³", "Neighbours: Ba1 has 1 F at 2.60 Å and 7 O at 2.70 to 2.93 Å. Ba2 has 9 O at 2.69 to 3.38 Å. Ba3 has 1 F at 2.64 Å and 6 O at 2.71 to 3.06 Å [1 more O at 3.70 Å]. B1 and B2 have 3 O at 1.39 to 1.41 Å. O1, O2 and O3 have 1 B at 1.39 to 1.41 Å and 5 Ba at 2.70 to 3.11 Å. O4 has 1 B at 1.40 Å and 4 Ba (3 at 2.71 to 2.90 and 1 at 3.38 Å). O5 has 1 B at 1.40 Å and 3 Ba (1 at 2.69, 1 at 2.71 and 1 at 2.75 Å). O6 has 1 B at 1.41 Å and 4 Ba at 2.80 to 2.93 Å. F has 3 Ba (1 at 2.60 and 2 at 2.64 Å). The shortest Ba–B distance is 3.13 Å and Ba–Ba 3.94 Å.", "Formation energy: −2.767 eV per atom, from bcc Ba (space group Im-3m), α-rhombohedral B (space group R-3m), O₂ molecules and F₂ molecules.", "Magnetism: no moments survive from a start with parallel spins.", "Band gap (RPBE): 4.05 eV, direct, at Γ."]}, "run_times": {"this_calculation": ["The learned potential PET-MAD, first guess at the structure, which DFT may not use (72 atoms): 19 s on 4 vCPUs (AMD EPYC).", "RPBE single point, 2 runs (72 atoms): 18 s (36 k-points) and 25 s (12 k-points, spin-polarised) on 16 vCPUs.", "RPBE relaxation (72 atoms, 12 k-points, 7 steps): 26 s on 16 vCPUs (AMD EPYC).", "RPBE single point with band energies, 2 runs (72 atoms, 12 k-points): 14 s (bands at 4 k-points) and 32 s (bands at 28 k-points) on 16 vCPUs (AMD EPYC).", "Together these used 32 vCPU-minutes."]}}